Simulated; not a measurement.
{"formula": "Ca5PdAu2", "space_group": "Pbam", "property": "Bader charges", "method": {"name": "r²SCAN, with Bader's analysis of the density", "program": "our DFT code", "known_error": "In our tests on over 100 crystals, our DFT code's and VASP's mean charges of an element differed by 0.01 e in the median, and by about 0.3 e at most, in perchlorates, where our DFT code's match a calculation with all the electrons."}, "notes": ["Sites are numbered by element in the order of the structure's list, and are given only where an element's atoms differ by 0.05 e or more.", "A Bader charge is not an oxidation state: in a salt it's usually smaller, and in an alloy it also counts how the atoms share the space.", "Our own script averages the atoms' charges, and gives any maximum of the density on a bond between two like atoms of a non-metal or metalloid to those atoms.", "Electrons between the atoms, as in an electride, count as an atom's unless the density has a maximum there.", "The values leave out spin–orbit coupling."], "structure": {"cell": {"a": 7.851, "b": 12.69, "c": 4.445}, "sites": [["Ca", "2a", 0, 0, 0], ["Ca", "4g", 0.1666, 0.2989, 0], ["Ca", "4h", 0.1736, 0.5918, 0.5], ["Pd", "2c", 0, 0.5, 0], ["Au", "4h", 0.0418, 0.8285, 0.5]], "relaxed_in": "r²SCAN", "starting_structure": "a calculated one from the Alexandria database"}, "values": {"mean_charges_e": {"Ca": 1.3, "Pd": -2.36, "Au": -2.08}, "charges_of_unlike_sites_e": {"Ca1": 1.3, "Ca2": 1.34, "Ca3": 1.27}, "mean_basin_volumes_Å3": {"Ca": 16.2, "Pd": 47.1, "Au": 46.6}}, "ground_state": {"method": "r²SCAN", "program": "our DFT code", "energy_above_hull_meV_per_atom": 26, "magnetic_order": "none"}, "run_times": {"this_property": ["Our DFT code, r²SCAN single point with Bader charges (16 atoms, 210 k-points): 21 s on 16 vCPUs (Intel Xeon)."]}}